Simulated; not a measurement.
{"formula": "RbSbOSe", "space_group": "Cc", "property": "effective masses", "method": {"name": "r²SCAN+rVV10 without spin–orbit coupling or phonons, as the bare bands' conductivity masses, averaged over each edge's carriers at 300 K", "program": "The DFT code and BoltzTraP2 26.3.1", "known_error": "In our tests against HSE06 with spin–orbit coupling, r²SCAN's mean masses were 8% off for the electrons of 12 semiconductors and 13% off for the holes of nine, which were mostly too light."}, "notes": ["A carrier's mass is the harmonic mean over directions.", "The distance to the next band is the least at one k-point, among the states within 0.1 eV of the edge.", "Spin–orbit coupling on its heavy atoms can change the masses markedly.", "Coordinates of k are in the reciprocal axes of the conventional cell.", "The remaining notes are on the crystal's structure and ground state.", "The gap in r²SCAN+rVV10 is typically 20 to 30% too narrow, by our tests.", "With spin–orbit coupling a gap in r²SCAN+rVV10 is usually too narrow, so it needn't be nearer the real one than the gap without."], "structure": {"cell": {"a": 7.435, "b": 11.333, "c": 5.871, "beta": 113.4}, "sites": [["Rb", "4a", 0, 0.1314, 0], ["Sb", "4a", 0.0398, 0.4361, 0.7442], ["O", "4a", 0.2148, 0.4969, 0.0907], ["Se", "4a", 0.3119, 0.1159, 0.6549]], "relaxed_in": "r²SCAN+rVV10", "starting_structure": "a calculated one from the Open Quantum Materials Database"}, "values": {"electron_mass_mₑ": 0.78, "electron_masses_by_direction_mₑ": {"at 5° from c": 0.43, "along b": 0.91, "at 5° from the normal to the bc plane": 2.5}, "electron_density_of_states_mass_mₑ": 1.5, "effective_density_of_conduction_states_at_300_K_per_cm3": 4.7e+19, "conduction_bottom_at": "zone-boundary point k = (0, 1, 0)", "distance_to_the_next_conduction_band_eV": 0.33, "hole_mass_mₑ": 1.4, "hole_masses_by_direction_mₑ": {"along c": 0.59, "along b": 3.1, "normal to the bc plane": 6.8}, "hole_density_of_states_mass_mₑ": 3.4, "effective_density_of_valence_states_at_300_K_per_cm3": 1.6e+20, "valence_top_at": "near k = (0.52, 0, −0.39)", "distance_to_the_next_valence_band_eV": 0.26}, "ground_state": {"method": "r²SCAN+rVV10", "program": "dft", "energy_above_hull_meV_per_atom": 39, "magnetic_order": "none"}, "run_times": {"this_property": ["r²SCAN+rVV10 single point with band energies, 3 runs (8 atoms, 45 k-points): from 16 s (bands at 1 k-point) to 34 s (bands at 69 k-points) on 4 vCPUs (Intel Xeon), summing to 82 s.", "r²SCAN+rVV10 single point with band energies, 4 runs (8 atoms, 45 k-points): from 17 s (bands at 320 k-points) to 22 s (bands at 262 k-points) on 16 vCPUs, summing to 79 s.", "BoltzTraP2, band interpolation and Boltzmann transport (8 atoms, 4 bands, 639 irreducible k-points): 32 s on 4 vCPUs (AMD EPYC).", "Together these used 29 vCPU-minutes."]}}